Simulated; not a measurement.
{"formula": "C4H14N2O7S2Zn", "space_group": "P-1", "property": "band gap", "method": {"name": "HSE06, without phonons or spin–orbit coupling, but for the values that name the coupling", "program": "dft"}, "notes": ["Coordinates of k are in the reciprocal axes of the conventional cell."], "values": {"band_gap_eV": 6.25, "gap_type": "indirect", "valence_top_at": "zone-boundary point k = (0, 0, 0.5)", "conduction_bottom_at": "zone-boundary point k = (0, 0.5, 0)", "least_direct_gap_eV": 6.3, "least_direct_gap_at": "Γ", "band_gap_with_spin_orbit_eV": 6.25}, "structure": {"cell": {"a": 7.925, "b": 8.365, "c": 8.698, "alpha": 88.34, "beta": 89.46, "gamma": 64}, "sites": [["N", "2i", 0.0699, 0.3283, 0.0755], ["N", "2i", 0.3893, 0.6682, 0.5661], ["H", "2i", 0.0322, 0.0747, 0.3491], ["H", "2i", 0.0303, 0.4693, 0.2793], ["H", "2i", 0.0764, 0.2318, 0.8548], ["H", "2i", 0.0463, 0.2295, 0.1331], ["H", "2i", 0.1214, 0.9266, 0.7688], ["H", "2i", 0.1507, 0.6163, 0.079], ["H", "2i", 0.1748, 0.4726, 0.8338], ["H", "2i", 0.2141, 0.2894, 0.0713], ["H", "2i", 0.2324, 0.5681, 0.444], ["H", "2i", 0.2645, 0.7451, 0.3488], ["H", "2i", 0.2664, 0.7509, 0.6236], ["H", "2i", 0.4052, 0.4483, 0.6981], ["H", "2i", 0.4667, 0.7393, 0.5485], ["H", "2i", 0.4598, 0.4458, 0.231], ["Zn", "2i", 0.4976, 0.0058, 0.7517], ["C", "2i", 0.0026, 0.6448, 0.0853], ["C", "2i", 0.026, 0.5051, 0.8372], ["C", "2i", 0.3327, 0.6222, 0.4175], ["C", "2i", 0.4977, 0.509, 0.6664], ["O", "2i", 0.0657, 0.8535, 0.7256], ["O", "2i", 0.21, 0.0381, 0.4982], ["O", "2i", 0.3154, 0.9434, 0.8607], ["O", "2i", 0.336, 0.2149, 0.3515], ["O", "2i", 0.325, 0.9324, 0.1421], ["O", "2i", 0.3365, 0.2173, 0.6305], ["O", "2i", 0.42, 0.2917, 1.0035], ["S", "2i", 0.2138, 0.2162, 0.4937], ["S", "2i", 0.37, 0.811, 0.0028]], "relaxed_in": "r²SCAN+rVV10", "starting_structure": "a measured one from the Crystallography Open Database"}, "ground_state": {"method": "r²SCAN+rVV10", "program": "dft", "energy_above_hull_meV_per_atom": 161, "band_gap_eV": 5.13, "magnetic_order": "none"}, "notes_on_the_results": {"notes": ["Spin–orbit coupling doesn't change the gap in r²SCAN on this structure, and so is taken not to change HSE06's."], "on_the_method": {"known_error": "In our tests on 19 crystals other than halides to which it gave over 6 eV, HSE06 missed the measured gap, mostly an edge of absorption, by 0.65 eV on average, and was usually too narrow."}}, "run_times": {"this_property": ["HSE06 single point with band energies (60 atoms, 18 k-points, bands at 8 k-points): 50 s on 32 vCPUs (AMD EPYC).", "r²SCAN single point, 2 runs (60 atoms): 20 s (3×3×3 k-mesh) and 27 s (90 k-points) on 16 vCPUs (AMD EPYC).", "r²SCAN single point with band energies, 2 runs (60 atoms, 3×3×3 k-mesh): 24 s (bands at 61 k-points) and 33 s (bands at 108 k-points) on 16 vCPUs (AMD EPYC).", "r²SCAN+SOC single point with band energies (60 atoms, 3×3×3 k-mesh, with a search for the band edges over many further k-points): 55 s on 16 vCPUs (AMD EPYC).", "Together these used 69 vCPU-minutes.", "Of these, the runs added for a study of the band edges with spin–orbit coupling (methods run: r²SCAN, r²SCAN+SOC) used 42 vCPU-minutes.", "A calculation may also rest on runs that weren't added for it."]}}